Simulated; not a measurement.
{"series": "Films of N-terminated TiN(111) between two crystals of Mo(110)", "what_changes": "the film's thickness", "about": "These values are gathered from the members' own records, and the series may have further members that aren't given here. A pair of members is compared in the methods that have both. The methods disagree on it if two put it in opposite orders, each by more than any stated margin, and it's otherwise too close to tell if one is within that margin. Signs are counted likewise. A percentage is null where the mean size is within the margin. Agreement between methods doesn't show that they're right.", "quantities": [{"quantity": "the specific resistance at 300 K, in fΩ m²", "methods_and_checks": ["Landauer transmission at zero bias between perfect leads, by plane-wave DFT, with every method on one structure. The value is 1/G − (1/G₁ + 1/G₂)/2, where G₁ and G₂ are the ballistic conductances of the two leads alone. This method missed its lab check. On sharp joins of 27 pairs of elemental metals, the main method differed from the resistances measured in cold, mostly sputtered multilayers by a factor of 1.8 on average, with 16 too high, and several off by over threefold. A magnet counted by a quarter of the sum of its two spins' resistances. Without the 4 pairs that mix most in those samples the mean factor was 1.6. Where two pairs' measurements differ by over 75%, it ordered them rightly 83% of the time. Through a layer of h-BN it was many orders of magnitude under the one measurement, whose transferred sheet may not have been in clean contact. We found no usable measurement for a conducting liner, a residue or a compound's join."], "members": [{"member": "3 atomic planes of N-terminated TiN(111)", "note": "10:9:10 cells of Mo:TiN:Mo, with their closest rows of metal atoms 0° apart and strains of up to 0.9%.", "r²SCAN": 2.34, "PBEsol": 2.24, "LAK": 2.44}, {"member": "7 atomic planes of N-terminated TiN(111)", "note": "10:9:10 cells of Mo:TiN:Mo, with their closest rows of metal atoms 0° apart and strains of up to 0.9%.", "r²SCAN": 2.4, "PBEsol": 2.3, "LAK": 2.46}, {"member": "11 atomic planes of N-terminated TiN(111)", "note": "10:9:10 cells of Mo:TiN:Mo, with their closest rows of metal atoms 0° apart and strains of up to 0.9%.", "r²SCAN": 2.21, "PBEsol": 2.1, "LAK": 2.29}, {"member": "15 atomic planes of N-terminated TiN(111)", "note": "10:9:10 cells of Mo:TiN:Mo, with their closest rows of metal atoms 0° apart and strains of up to 0.9%.", "r²SCAN": 2.23, "PBEsol": 2.15, "LAK": 2.32}], "agreement": {"margin": 0.02, "all methods": {"on_each_member's_sign": {"agree": 4, "disagree": 0}, "on_each_pair's_order": {"agree": 4, "disagree": 0, "too_close_to_tell": 2}}, "PBEsol against r²SCAN": {"on_each_member's_sign": {"agree": 4, "disagree": 0}, "on_each_pair's_order": {"agree": 5, "disagree": 0, "too_close_to_tell": 1}, "mean_difference": -0.0975, "mean_absolute_difference_as_percent_of_the_mean_size": 4.2, "mean_absolute_difference_in_changes_between_members_as_percent_of_their_mean_size": 13.2}, "LAK against r²SCAN": {"on_each_member's_sign": {"agree": 4, "disagree": 0}, "on_each_pair's_order": {"agree": 4, "disagree": 0, "too_close_to_tell": 2}, "mean_difference": 0.0825, "mean_absolute_difference_as_percent_of_the_mean_size": 3.6, "mean_absolute_difference_in_changes_between_members_as_percent_of_their_mean_size": 19.1}}}, {"quantity": "the work of adhesion (the least, where several interfaces were parted), in J/m²", "methods_and_checks": ["Plane-wave DFT, at 0 K, with the other methods as single points. Works of adhesion missed our lab check, on 12 similar pairs, nearly all with Cu. Clean cells at 0 K differed from the measurements, most of which were made hot, by 99% of their size on average (10 too high)."], "members": [{"member": "3 atomic planes of N-terminated TiN(111)", "note": "10:9:10 cells of Mo:TiN:Mo, with their closest rows of metal atoms 0° apart and strains of up to 0.9%.", "r²SCAN": 4.57, "PBEsol": 5.46, "RPBE": 3.78}, {"member": "7 atomic planes of N-terminated TiN(111)", "note": "10:9:10 cells of Mo:TiN:Mo, with their closest rows of metal atoms 0° apart and strains of up to 0.9%.", "r²SCAN": 4.63, "PBEsol": 5.61, "RPBE": 3.88}, {"member": "11 atomic planes of N-terminated TiN(111)", "note": "10:9:10 cells of Mo:TiN:Mo, with their closest rows of metal atoms 0° apart and strains of up to 0.9%.", "r²SCAN": 4.58, "PBEsol": 5.56, "RPBE": 3.84}, {"member": "15 atomic planes of N-terminated TiN(111)", "note": "10:9:10 cells of Mo:TiN:Mo, with their closest rows of metal atoms 0° apart and strains of up to 0.9%.", "r²SCAN": 4.58, "PBEsol": 5.56, "RPBE": 3.85}], "agreement": {"margin": 0.05, "all methods": {"on_each_member's_sign": {"agree": 4, "disagree": 0}, "on_each_pair's_order": {"agree": 1, "disagree": 0, "too_close_to_tell": 5}}, "PBEsol against r²SCAN": {"on_each_member's_sign": {"agree": 4, "disagree": 0}, "on_each_pair's_order": {"agree": 1, "disagree": 0, "too_close_to_tell": 5}, "mean_difference": 0.957, "mean_absolute_difference_as_percent_of_the_mean_size": 20.9, "mean_absolute_difference_in_changes_between_members_as_percent_of_their_mean_size": null}, "RPBE against r²SCAN": {"on_each_member's_sign": {"agree": 4, "disagree": 0}, "on_each_pair's_order": {"agree": 1, "disagree": 0, "too_close_to_tell": 5}, "mean_difference": -0.753, "mean_absolute_difference_as_percent_of_the_mean_size": 16.4, "mean_absolute_difference_in_changes_between_members_as_percent_of_their_mean_size": null}}}]}